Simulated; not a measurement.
{"formula": "Ba2Sr6MnTi7O24", "space_group": "Cmm2", "property": "electric field gradients and quadrupole couplings", "method": {"name": "r²SCAN+U (U = 1.7 eV on Mn and 1.4 eV on Ti)", "program": "dft", "known_error": "In our tests on 74 crystals, none a known magnet or with a U, 83 quadrupole couplings lay typically 10% from the measured ones, but small ones can be far off, and in four salts with nearly degenerate d orbitals Fe's Mössbauer splittings were mostly 1.6 to 3 times too large."}, "notes": ["The gradients are for atoms at rest. Vzz is the tensor's principal value of largest size. A coupling is the size of eQVzz/h, for the isotope's tabulated quadrupole moment Q (Stone, IAEA, INDC(NDS)-0833, 2021). A site's number counts its element's sites in the structure's order.", "The gradients are those of the magnetic state, whose order, uneven filling of the orbitals or slight distortion can give a site a gradient or an asymmetry that the structure's symmetry forbids. Where it makes a site's atoms differ, the largest is given. An NQR line leaves out the hyperfine field of that order, which would split it.", "The remaining notes are on the crystal's structure and ground state.", "In our tests on oxides, the gap in r²SCAN with a U missed measured ones by 0.5 eV on average, and was about as often too wide as too narrow.", "r²SCAN+U can choose the wrong magnetic order, or give one to a crystal that really has none."], "structure": {"cell": {"a": 11.084, "b": 11.087, "c": 7.844}, "sites": [["Ba", "4d", 0.2485, 0, -0.0021], ["Sr", "4d", 0.2488, 0, 0.4942], ["Sr", "4e", 0, 0.2475, -0.0024], ["Sr", "4e", 0, 0.249, 0.4945], ["Mn", "2a", 0, 0, 0.2481], ["Ti", "2a", 0, 0, 0.74], ["Ti", "2b", 0, 0.5, 0.2467], ["Ti", "2b", 0, 0.5, 0.7422], ["Ti", "4c", 0.25, 0.25, 0.2477], ["Ti", "4c", 0.25, 0.25, 0.7426], ["O", "2a", 0, 0, 0.0044], ["O", "2a", 0, 0, 0.4949], ["O", "2b", 0, 0.5, 0.4988], ["O", "2b", 0, 0.5, 1.0003], ["O", "4c", 0.25, 0.25, 0.4982], ["O", "4c", 0.25, 0.25, 1], ["O", "8f", 0.1218, 0.1241, 0.2532], ["O", "8f", 0.1237, 0.1257, 0.7441], ["O", "8f", 0.1244, 0.3738, 0.2534], ["O", "8f", 0.1242, 0.3738, 0.7448]], "relaxed_in": "r²SCAN+U (U = 1.7 eV on Mn and 1.4 eV on Ti)", "starting_structure": "a calculated one from the Materials Project"}, "values": {"sites": {"Ba": {"Vzz_1e21_V_per_m2": 1.68, "asymmetry": 0.6, "isotope": "137Ba", "quadrupole_coupling_size_MHz": 9.59, "highest_NQR_line_MHz": 5.08}, "Sr1": {"Vzz_1e21_V_per_m2": -0.32, "asymmetry": 0.76, "isotope": "87Sr", "quadrupole_coupling_size_MHz": 2.37, "highest_NQR_line_MHz": 0.376}, "Sr2": {"Vzz_1e21_V_per_m2": -0.5, "asymmetry": 0.28, "isotope": "87Sr", "quadrupole_coupling_size_MHz": 3.72, "highest_NQR_line_MHz": 0.616}, "Sr3": {"Vzz_1e21_V_per_m2": -0.83, "asymmetry": 0.23, "isotope": "87Sr", "quadrupole_coupling_size_MHz": 6.12, "highest_NQR_line_MHz": 1.02}, "Mn": {"Vzz_1e21_V_per_m2": -0.22, "asymmetry": 0.71, "Vzz_axis": "along c (towards a neighbouring O)", "isotope": "55Mn", "quadrupole_coupling_size_MHz": 1.74, "highest_NQR_line_MHz": 0.484}, "Ti1": {"Vzz_1e21_V_per_m2": 3.49, "asymmetry": 0.15, "isotope": "49Ti", "quadrupole_coupling_size_MHz": 20.9, "highest_NQR_line_MHz": 4.46}, "Ti2": {"Vzz_1e21_V_per_m2": -0.71, "asymmetry": 0.58, "isotope": "49Ti", "quadrupole_coupling_size_MHz": 4.25, "highest_NQR_line_MHz": 0.878}, "Ti3": {"Vzz_1e21_V_per_m2": -0.31, "asymmetry": 0.22, "isotope": "49Ti", "quadrupole_coupling_size_MHz": 1.85, "highest_NQR_line_MHz": 0.395}, "Ti4": {"Vzz_1e21_V_per_m2": 3.35, "asymmetry": 0.03, "isotope": "49Ti", "quadrupole_coupling_size_MHz": 20.0, "highest_NQR_line_MHz": 4.29}, "Ti5": {"Vzz_1e21_V_per_m2": -0.73, "asymmetry": 0.12, "isotope": "49Ti", "quadrupole_coupling_size_MHz": 4.37, "highest_NQR_line_MHz": 0.936}, "O1": {"Vzz_1e21_V_per_m2": 8.94, "asymmetry": 0.15, "isotope": "17O", "quadrupole_coupling_size_MHz": 5.53, "highest_NQR_line_MHz": 1.65}, "O2": {"Vzz_1e21_V_per_m2": 7.25, "asymmetry": 0.03, "isotope": "17O", "quadrupole_coupling_size_MHz": 4.49, "highest_NQR_line_MHz": 1.35}, "O3": {"Vzz_1e21_V_per_m2": 2.13, "asymmetry": 0.1, "isotope": "17O", "quadrupole_coupling_size_MHz": 1.32, "highest_NQR_line_MHz": 0.394}, "O4": {"Vzz_1e21_V_per_m2": 2.27, "asymmetry": 0.52, "isotope": "17O", "quadrupole_coupling_size_MHz": 1.41, "highest_NQR_line_MHz": 0.403}, "O5": {"Vzz_1e21_V_per_m2": 2.15, "asymmetry": 0.27, "isotope": "17O", "quadrupole_coupling_size_MHz": 1.33, "highest_NQR_line_MHz": 0.393}, "O6": {"Vzz_1e21_V_per_m2": 2.39, "asymmetry": 0.53, "isotope": "17O", "quadrupole_coupling_size_MHz": 1.48, "highest_NQR_line_MHz": 0.422}, "O7": {"Vzz_1e21_V_per_m2": 8.15, "asymmetry": 0.08, "isotope": "17O", "quadrupole_coupling_size_MHz": 5.04, "highest_NQR_line_MHz": 1.51}, "O8": {"Vzz_1e21_V_per_m2": 2.28, "asymmetry": 0.37, "isotope": "17O", "quadrupole_coupling_size_MHz": 1.41, "highest_NQR_line_MHz": 0.413}, "O9": {"Vzz_1e21_V_per_m2": 2.3, "asymmetry": 0.34, "isotope": "17O", "quadrupole_coupling_size_MHz": 1.43, "highest_NQR_line_MHz": 0.419}, "O10": {"Vzz_1e21_V_per_m2": 2.25, "asymmetry": 0.28, "isotope": "17O", "quadrupole_coupling_size_MHz": 1.39, "highest_NQR_line_MHz": 0.411}}}, "ground_state": {"method": "r²SCAN+U", "program": "dft", "energy_above_hull_meV_per_atom": 14, "magnetic_order": "antiferromagnetic"}, "notes_on_the_results": {"notes": ["By Löwdin's projections, Mn's d orbitals hold 4.96 electrons, and dxy + dx²−y² − (dxz + dyz)/2 − dz² is 0.00, with z along the axis of Vzz. These counts move charge from anions to cations, so they compare only between sites with like neighbours, and to about 0.03 electron. A positive imbalance makes Vzz more positive, but uneven p orbitals, which aren't counted, often outweigh it."]}, "run_times": {"this_property": ["r²SCAN+U single point with electric field gradients (80 atoms, 48 k-points, spin-polarised): 4.9 min on 16 vCPUs (AMD EPYC).", "r²SCAN+U single point (80 atoms, 48 k-points, spin-polarised): 7.2 min on 16 vCPUs (AMD EPYC).", "Together these used 3.2 vCPU-hours."]}}